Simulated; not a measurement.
{"formula": "Mg2CdTe3", "space_group": "Cc", "property": "spontaneous polarisation and its reversal", "method": {"name": "r²SCAN+rVV10, by the Berry phase along a path from a relaxed non-polar structure, at 0 K", "program": "The DFT code, with our own scripts for that structure, the path, the branch and the barrier", "known_error": "The error of these figures isn't known, since our tests against measurement counted no such run."}, "notes": ["Of six far references that were found, DFT was given only the nearest two.", "References were sought only in the crystal's primitive cell. An antipolar order that needs a larger cell wasn't tried, and could lie far lower, even below the crystal.", "The search can miss a real ferroelectric, as in our tests it did NaNO₂, which reverses by turning its groups.", "The values leave out spin–orbit coupling.", "The remaining notes are on the crystal's structure and ground state.", "The gap in r²SCAN+rVV10 is typically 20 to 30% too narrow, by our tests.", "With spin–orbit coupling a gap in r²SCAN+rVV10 is usually too narrow, so it needn't be nearer the real one than the gap without."], "caution": "Some of these results are doubtful; see the notes after them.", "structure": {"cell": {"a": 7.914, "b": 13.713, "c": 7.921, "beta": 109.45}, "sites": [["Mg", "4a", 0, 0.0831, 0], ["Mg", "4a", 0.0017, 0.2495, 0.5001], ["Cd", "4a", 0.0016, 0.4161, 1.0007], ["Te", "4a", 0.3733, 0.0853, 0.122], ["Te", "4a", 0.3748, 0.2524, 0.6272], ["Te", "4a", 0.3806, 0.4166, 0.1272]], "relaxed_in": "r²SCAN+rVV10", "starting_structure": "a calculated one from the Alexandria database"}, "values": {"spontaneous_polarisation_μC_per_cm2": null, "switching_barrier_upper_bound_meV_per_atom": null, "polar_well_depth_upper_bound_meV_per_atom": null, "ideal_switching_field_upper_bound_MV_per_cm": null}, "ground_state": {"method": "r²SCAN+rVV10", "program": "dft", "energy_above_hull_meV_per_atom": 2, "magnetic_order": "none"}, "notes_on_the_results": {"notes": ["This run failed a check, so its figures are only in these notes, as calculated, and aren't given as values. The route that was found is so long and so high that it says little of the crystal's own polarisation.", "The polarisation came out as 54.3 μC/cm², along [−1 0 −1]. The polarisation is the change from the reference, a non-polar structure halfway to the reversed crystal, on the one branch that the Berry phase follows over 11 points of a path from there to the crystal, which are interpolated and not relaxed. It is the charge that this route carries, and one that moves other atoms, or turns whole molecules, can give another size or the opposite sign.", "Relaxed with its symmetry held, the reference has space group P-1, and came out 91.7 meV per atom above the crystal.", "With its own axes and origin, it has a = 7.238 Å, b = 8.288 Å, c = 8.354 Å, alpha = 61.54°, beta = 64.8° and gamma = 64.23°, with Mg at 2i (0.0695, 0.2447, 0.2542), Mg at 2i (0.2356, 0.648, 0.1206), Cd at 2i (0.4948, 0.1721, 0.6139), Te at 2i (0.13, 0.8486, 0.3465), Te at 2i (0.1591, 0.354, 0.8512) and Te at 2i (0.48, 0.2479, 0.2477).", "From the reference to the crystal, the crystal's sites move along the polarisation by Mg1 +1.15, Mg2 +1.14, Cd +1.14, Te1 −0.42, Te2 +0.82 and Te3 −0.40 Å, measured from the mean of the Te atoms. The largest shift in any direction is 3.03 Å, of Cd.", "Barrier to reversal: at most 375 meV per atom, at 38% of the way from the crystal to the reference. The points between the two are interpolated and not relaxed, so the hump may be far smaller or absent on a better path, and another route could be easier. Without the hump, the barrier would be the reference's own height.", "Ideal switching field: at most 160 MV/cm, from the path's steepest slope of the energy against the polarisation, with the whole crystal turning over at once. Real crystals switch at far lower fields, by moving the walls between domains, if they don't break down first.", "The path has a gap at every point that was calculated, and the reference's is 1.75 eV.", "The search found only far references, which take a large shear, or a shift of over 1.2 Å for some atom or 0.56 Å as a root mean square. A real crystal may well not switch by so long a route.", "A path with a barrier of over 300 meV per atom doesn't show that a field could reverse the crystal."]}, "run_times": {"this_property": ["The learned potential PET-OMat, screening of polarisation-switching paths (12 atoms, 6 paths): 24 s on 4 vCPUs (Intel Xeon).", "r²SCAN+rVV10 relaxation, 5 runs (12 atoms): from 14 s (24 k-points, 5 steps) to 27 s (270 k-points, 2 steps) on 16 vCPUs (AMD EPYC), summing to 1.7 min.", "r²SCAN+rVV10 single point (12 atoms, 5×5×5 k-mesh): 22 s on 16 vCPUs (AMD EPYC).", "r²SCAN+rVV10 single point with band energies, 2 runs (12 atoms, 24 k-points): 9 s (bands at 29 k-points) and 14 s (bands at 124 k-points) on 16 vCPUs (AMD EPYC).", "r²SCAN+rVV10 single point with band energies (12 atoms, 24 k-points, bands at 15 k-points): 15 s on 4 vCPUs (AMD EPYC).", "r²SCAN+rVV10 single point with Berry-phase polarisation, 11 runs (12 atoms, 5×5×5 k-mesh): 62 s to 2.0 min each on 16 vCPUs, summing to 18 min.", "Together these used 5.4 vCPU-hours."]}}